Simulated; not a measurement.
{"property": "adsorption energy", "adsorbate": "ZnMe2", "adsorbate_name": "dimethylzinc", "adsorbate_formula": "C2H6Zn", "surface": "bare anatase TiO₂(101)", "series": ["Adsorption of ZnMe2 on bare oxides, changing the oxide"], "definition": "The energy of the slab with one adsorbate, less those of the relaxed clean slab and the free adsorbate, so that a negative one means binding. It has no zero-point, thermal or spin–orbit term.", "method": "Plane-wave PAW DFT, with a dipole correction and Gaussian smearing of 0.01 eV, extrapolated to none. r²SCAN+rVV10 relaxed the slabs at a cutoff of 570 eV with the Γ point. rev-vdW-DF2, RPBE-D3, HSE06-D3 and ωB97M-V are self-consistent single points on those structures, at 510 eV (570 for ωB97M-V). D3 is the dftd3 library's, with zero damping for RPBE and Becke–Johnson damping for HSE06. The free adsorbate is in a box, at Γ, relaxed from a conformer that the learned potential OrbMol chose. The DFT code's cutoffs are the middle of a smooth edge, and its single points have its search for lower electronic states. The slab's runs have no spin, and that with the adsorbate was tested for a magnetic state.", "slab": "The slab was cut from the bulk crystal, with 4 corrugated layers, of which the lowest is held. Its back is bare and relaxed. Its cell has 96 O and 48 Ti, and one adsorbate on one side, which is 0.86 per nm².", "search": "The learned potential PET-MAD with D3 proposed poses from 80 starts and 48 further moves. DFT took a few steps in 10 trials, and went on to relax 4. The search was for the whole molecule, and didn't look for its reactions, whose products may lie much lower. Starts were put in contact, so a barrier may lie between the gas and a structure here.", "known_errors": "Against 25 measured energies of small molecules on bare MgO, TiO₂ and ZnO, r²SCAN+rVV10 passed our check. It missed them by 0.12 eV on average (20% of their mean), always binding too strongly, and changes between like cases by 0.08 eV (23%). The other methods' errors in the energies were 9% in rev-vdW-DF2, 17% in RPBE-D3, 24% in HSE06-D3 and 19% in ωB97M-V. None of those adsorbates had Zn, so this case counts as unchecked. In 76 adsorptions of molecules on silicon and, less often, its oxide and nitride, mostly weak ones, the mean differences from our values corrected to CCSD(T) were 8% (0.05 eV) for r²SCAN+rVV10, 10% for rev-vdW-DF2, 12% for ωB97M-V, 15% for RPBE-D3 and 17% for HSE06-D3. In 70 random cases, two searches that were at least as thorough as this one differed by over 0.05 eV in five (by up to 1.2 eV, or about 50%), and in a sixth only one of them found a minimum with the molecule whole. So a lower structure is missed in a few per cent or more. In 25 cases, 1.3 to 2 times the area moved the energy by 0.02 eV on average (1%), and 0.19 at most. In 27 cases on nine crystalline faces, a slab half as thick again moved it by 0.01 eV on average (1%) and 0.08 at most, but on rutile TiO₂(110) the thickness moved it by up to 0.3 eV (12%).", "adsorption_energy_eV": {"r²SCAN+rVV10": -0.84, "rev-vdW-DF2": -0.53, "RPBE-D3": -0.59, "HSE06-D3": -0.86, "ωB97M-V": -0.8}, "agreement": "The 5 functionals agree on the sign. They span 0.33 eV, or 39% of r²SCAN+rVV10's value.", "log10_of_the_desorption_rate_per_s": {"about": "Only an estimate, which takes the binding energy for the barrier. Its prefactor of 1e16 per second is assumed, and could be off by two or three powers of ten. Each 0.1 eV of error in the energy is about another, and r²SCAN+rVV10 mostly binds too strongly, so the true rate is probably higher, and may lie outside the range. A reaction may come first.", "150 °C": {"r²SCAN+rVV10": 6, "range_over_the_functionals": [6, 10]}, "300 °C": {"r²SCAN+rVV10": 9, "range_over_the_functionals": [8, 11]}}, "in_r²SCAN+rVV10": {"geometry": {"about": "A bond here is a distance within 0.4 Å of the sum of two covalent radii, or 0.3 Å with H, and a partial one within about 0.7 Å.", "binding": "Its Zn is near enough to the surface's Ti for a long or partial bond.", "bonds_to_the_surface": {"adsorbate Zn (which had bonds to 2 C) to surface Ti (which had bonds to 5 O)": {"ang": [3.22], "bond_index_ICOBI": [0.02]}}, "height_of_its_lowest_Zn_over_the_outermost_O_ang": 1.57, "its_most_changed_bonds_free_and_adsorbed_ang": {"Zn–C": [[1.914, 1.945], [1.914, 1.945]]}, "angles_free_and_adsorbed_deg": {"at its bonded Zn": [[180.0], [161.8]]}, "largest_move_in_the_slab_but_for_H_ang": {"Ti": 0.1}, "shortest_distance_to_its_periodic_images_ang": 6.31}, "parts_of_the_energy_eV": {"straining_the_slab": 0.12, "straining_the_adsorbate": 0.15, "between_its_periodic_images_without_the_slab": 0.0, "joining_the_two_in_those_shapes": -1.11}, "rVV10's_term_within_the_whole_eV": -0.35, "bader_charges_e": {"net_on_the_adsorbate's_atoms": 0.05, "at_its_closest_bonds_before_and_after": {"adsorbate Zn (which had bonds to 2 C)": [0.8, 0.89], "surface Ti (which had bonds to 5 O)": [2.29, 2.3]}}, "dipole_of_the_free_adsorbate_debye": 0.0, "shift_of_the_vacuum_level_on_adsorption_eV": -0.19, "other_relaxed_structures": [{"binding": "Its Zn is near enough to the surface's O for a long or partial bond.", "closest_bonds": ["adsorbate Zn (which had bonds to 2 C) to surface O (which had bonds to 2 Ti), 2.37 Å"], "energy_from_the_same_zero_eV": -0.74}, {"binding": "Its Zn is bonded to 1 O of the surface; 1 of its C is bonded to 1 Ti of the surface.", "closest_bonds": ["adsorbate Zn (which had bonds to 2 C) to surface O (which had bonds to 2 Ti), 2.13 Å", "adsorbate C (which had bonds to 3 H and 1 Zn) to surface Ti (which had bonds to 5 O), 2.71 Å"], "energy_from_the_same_zero_eV": -0.72}], "structure": {"about": "In Å, from the slab's nearest atom, with z along the outward normal.", "cell_ang": [[11.325, 0.0, 0.0], [0.0, 10.247, 0.0], [0.0, 0.0, 34.0]], "adsorbate": ["Zn 0.00 -0.57 2.24", "C 1.92 -0.61 2.54", "H 2.42 -1.47 2.10", "H 2.01 -0.73 3.63", "H 2.51 0.29 2.34", "C -1.92 -0.61 2.54", "H -2.41 -1.48 2.10", "H -2.00 -0.73 3.63", "H -2.50 0.29 2.34"], "nearest_atoms_of_the_slab": ["O 0.00 0.00 0.00", "O 3.77 -3.01 0.65", "O -3.77 -3.01 0.65", "Ti -1.91 0.50 -0.12", "Ti 1.91 0.50 -0.12", "O -1.88 2.13 0.70", "O 1.88 2.13 0.70", "O -3.79 -0.01 0.00", "O 3.79 -0.01 0.00", "O 0.00 -2.98 0.64", "O -1.89 -1.44 -0.78", "O 1.89 -1.44 -0.78", "Ti 3.77 -1.85 -0.77", "Ti -3.77 -1.85 -0.77", "Ti 0.00 -1.84 -0.82"]}}, "orbital_levels_from_the_vacuum_eV": {"about": "A thin slab's edges differ from a thick crystal's, and may be those of either face. An empty level within 1.2 eV of the vacuum is left out.", "r²SCAN+rVV10": {"clean_slab_over_the_whole_zone": {"highest_filled": -7.73, "lowest_empty": -4.96}, "free_adsorbate": {"highest_filled": -6.28}, "clean_slab_on_the_mesh": {"highest_filled": -7.85, "lowest_empty": -4.96}, "with_the_adsorbate_on_the_mesh": {"highest_filled": -6.69, "lowest_empty": -4.77, "shares_of_those_on_the_adsorbate": [0.93, 0.0]}}, "HSE06": {"clean_slab_over_the_whole_zone": {"highest_filled": -8.46, "lowest_empty": -4.55}, "free_adsorbate": {"highest_filled": -6.83}, "clean_slab_on_the_mesh": {"highest_filled": -8.58, "lowest_empty": -4.55}, "with_the_adsorbate_on_the_mesh": {"highest_filled": -7.19, "lowest_empty": -4.37, "shares_of_those_on_the_adsorbate": [0.94, 0.0]}}}, "runs_below": "They are those on the slab with its adsorbate, and any that ran out of memory. The references' had like inputs, and are left out with their warnings. The first steps were stopped after six on purpose, which the DFT code can call a failure.", "run_times": ["search for poses with the learned potential PET-MAD-S 1.6.0 and D3 (153 atoms): 1,332 s on 16 vCPUs (AMD EPYC).", "r²SCAN+rVV10 first steps from several poses in the DFT code, 3 runs (153 atoms): 481 to 776 s each on 8 vCPUs (AMD EPYC, Intel Xeon).", "r²SCAN+rVV10 relaxation, 4 runs (153 atoms): 99 to 313 s each on 8 vCPUs (AMD EPYC, Intel Xeon).", "r²SCAN+rVV10 single point, 3 runs (153 atoms): 257 to 496 s each on 8 vCPUs (AMD EPYC, Intel Xeon).", "rev-vdW-DF2 and RPBE single points (153 atoms): 101 s on 8 vCPUs (Intel Xeon).", "HSE06 single point (153 atoms): 852 s on 8 vCPUs (AMD EPYC).", "run in the DFT code that needed more memory: 977 s on 8 vCPUs (AMD EPYC).", "ωB97M-V single point (153 atoms): 5,549 s on 16 vCPUs (Intel Xeon)."]}